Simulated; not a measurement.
{"formula": "UHI2", "space_group": "R3m", "property": "magnetic ground state among collinear orders", "method": {"name": "r²SCAN+rVV10", "program": "dft", "known_error": "On compounds of Ce, Yb and the actinides in our tests, it told rightly whether a magnet has a net moment or is an antiferromagnet in 29 of 41, and gave moments to 30 of 43 that have no magnetic order. Its competing phases and elements may have used any of our builds. Put on one zero, their energies agreed within 0.13 meV per atom in nine of ten, but about one magnetic run in fifty ended in another state."}, "notes": ["The moments are spins alone, and a site's is that within a sphere whose radius is about 0.4 of its atom's shortest bond.", "The values with spin–orbit coupling rest on a further run, with no atom moved and the spins started along c. All the others leave it out. A small change in an actinide's spin doesn't show that the coupling matters little.", "A partly filled 5f shell has several states in r²SCAN, and a calculation can end in one that is up to 0.1 eV per atom above the lowest, with another gap and another ranking of the magnetic orders.", "The moments on uranium are the spins alone, without the orbital moment, which opposes the spin and is usually as large or larger. The real moments on uranium, and their order, may be quite different, or they may vanish.", "r²SCAN puts the filled 5f levels of uranium too high and the empty ones too low, so the real gap may be much wider than r²SCAN's, as it was by 1.5 to 2 eV in our tests of three dioxides.", "With spin–orbit coupling a gap in r²SCAN+rVV10 is usually too narrow, so it needn't be nearer the real one than the gap without."], "caution": "Some of these results are doubtful; see the notes after them.", "values": {"magnetic_order": "antiferromagnetic", "kind_of_order_is_decided_in_this_method": false, "net_moment_μB_per_formula_unit": 0.0, "site_moments_μB": {"U": [2.37, -2.37]}, "with_spin_orbit": {"sizes_of_spin_moments_μB": {"U": 2.24}}, "without_it_on_the_same_k_points": {"sizes_of_spin_moments_μB": {"U": 2.37}}, "list_of_orders": [{"order": "the ground state's order (spins opposed in 2/3 of the U–U pairs at 4.10 Å, 1/3 at 7.10 Å and 1/3 at 8.14 Å)", "energy_meV_per_magnetic_atom": -22}, {"order": "spins opposed in 2/3 of the U–U pairs at 4.10 Å, 2/3 at 7.10 Å and 2/3 at 8.14 Å", "energy_meV_per_magnetic_atom": -20}, {"order": "spins opposed in 2/3 of the U–U pairs at 4.10 Å, 2/3 at 7.10 Å and 1/3 at 8.14 Å", "energy_meV_per_magnetic_atom": -19.8}, {"order": "spins opposed in none of the U–U pairs at 4.10 Å, none at 7.10 Å and all at 8.14 Å", "energy_meV_per_magnetic_atom": -12.4}, {"order": "parallel spins", "energy_meV_per_magnetic_atom": 0}]}, "structure": {"cell": {"a": 4.099, "c": 23.356}, "sites": [["U", "3a", 0, 0, 0], ["H", "3a", 0, 0, 0.3333], ["I", "3a", 0, 0, 0.5735], ["I", "3a", 0, 0, 0.7597]], "relaxed_in": "r²SCAN+rVV10", "starting_structure": "a calculated one from the Alexandria database"}, "ground_state": {"method": "r²SCAN+rVV10", "program": "dft", "energy_above_hull_meV_per_atom": 0}, "notes_on_the_results": {"notes": ["By their coarse meshes of k-points, the list's energies can be several meV off.", "The magnetic order is undecided, since the states that were compared may fill their orbitals differently. The values are for the one that ends lowest. Spins are opposed in 2/3 of the U–U pairs at 4.10 Å. The spins form (110) layers 2.0 Å apart, two up and two down.", "This is the lowest state found from six collinear starts. The list's distances and energies, per U, are from rougher runs with fewer k-points, on the structure relaxed from parallel spins. With the two compared states relaxed and with the full k-points, this state lies 22 meV per U below parallel spins. The list leaves out the state without moments, which lies at +1683.", "Started afresh as the opposed orders were, parallel spins lie at −13.0 meV per U too, with another filling of the orbitals. So the differences from parallel spins in the list aren't couplings of the spins, and the order is in doubt.", "In its magnetic order, a distortion shifts atoms by up to 0.01 Å, which is averaged out in the structure that is given."]}}